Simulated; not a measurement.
{"material": "HfSi₂ on InAlP₂(001)", "family": "semiconductors under one contact", "design": {"semiconductor": "InAlP2", "face": "(001)", "contact": "HfSi2"}, "name": "HfSi₂ on InAlP₂(001)", "semiconductor": "InAlP2", "semiconductor_face": "(001)", "contact": "HfSi2", "contact_structure": "C49", "contact_space_group": "Cmcm", "spin": "none, so any magnetic order is left out", "terminating_element": null, "segregated_element": null, "method": "Periodic cells of alternating semiconductor and contact, each with two interfaces and its own orientation of the contact, which takes the strain. The learned potential PET-MAD chose each cell's endings and arrangement. Our DFT code then relaxed all but the semiconductor's middle in r²SCAN (PAW, 480 eV). A barrier joins r²SCAN's Fermi level to the bulk's HSE06 band edges through the electrostatic potential in that middle, with spin–orbit coupling in the valence edge. It and the interface energy are means of the cell's two interfaces. The interface energy is against the bulk semiconductor and the strained contact, whose strain energy is the learned potential's, at the chemical potentials given, which are in the middle of any range that is left free, and against the pure element for any added atoms. That with no reservoir has each cell at the potentials that favour it least, of those that the two crystals allow with the difference between the two mixed elements held as given. A relaxation has settled once its forces are under 0.12 eV/Å and the next step promises under 0.03 eV, or once they are under 0.35 eV/Å and two steps have gained under 0.03 eV.", "check_against_measurements": {"summary": "The calculated electron barriers were compared with 84 published values, for cleanly laid metals and a few silicides on 16 semiconductors, and their difference between two semiconductors under one contact was 0.42 eV off (root mean square), or 0.38 eV without two partly finished cases. Diamond, SiC, GaN and ZnO were then set aside, as their barriers had been 0.6 to 1.2 eV off in separate checks of changing the contact, and on the other eleven it was 0.30 eV off, against 0.58 eV for predicting none, with barriers that were 0.16 eV too low on average, and nearly 0.4 eV on ZnS, ZnTe and CdTe. The difference between two contacts on one III–V crystal was worse than predicting none, and so was that between two nitrides or other such compounds on Si or Ge. On Ge, counting a later comparison, six of the seven contacts that were calculated under 0.35 eV measure 0.49 to 0.60. The ordered alloys, InAs, GaSb, AlSb, AlP, BP, BAs, BeTe, CdSe, the polar faces of CdS, compound contacts on any of these but Si and Ge, hole barriers, interface energies and the effect of changing the face are unchecked.", "properties": {"electron barrier": {"bar": "missed, with an error in a change of 0.42 eV, against a bar of 0.40 and 1.50 for predicting no change, once two partly finished cases are counted", "least_change_taken_as_resolved": "0.45 eV"}}, "failed": {"a barrier's change between two contacts on one III–V crystal": "an error in a change of 0.22 eV, against a bar of 0.40 and 0.17 for predicting no change", "a barrier's change between two nitrides or other such compounds on Si or Ge": "an error in a change of 0.36 eV, against a bar of 0.40 and 0.26 for predicting no change"}}, "notes": ["every interface is clean and at 0 K; the search lets the outer 3 to 4 Å of each crystal mix, which for a reactive metal can take up most or all of the contact, as that may be only 11 Å thick", "the search is short and can miss the lowest arrangement, and the barriers have no image lowering or band bending", "the k-mesh is shifted to leave out the zone's centre, so states at a band's very edge aren't sampled; a negative barrier means that the Fermi level lies in the band, and its size is rough", "VASP supplied the band edges' small steps from the k-mesh to the true extrema, and the spin–orbit shift", "the two mixed elements' chemical potentials differ as the energies of formation of InP and AlP do, or as nearly as the contact allows", "InAlP₂ is an ordered crystal, which stands for the alloy with equal parts"], "caution": "Some of these results are doubtful; see the notes after them.", "electron_barrier_eV": 1.15, "hole_barrier_eV": 1.08, "hse06_band_gap_eV": 2.23, "interface_energy_J_per_m2": -0.37, "interface_energy_with_no_reservoir_J_per_m2": 0.43, "values_are": "means over the cells", "cells_without_a_result": 0, "barrier_standard_error_eV": 0.14, "barrier_standard_error_is": "from the 0.14 eV by which such a contact's cells usually scatter", "chemical_potentials_against_the_elements_eV": {"In": -0.36, "Al": -1.1, "P": -0.36, "Hf": -0.84, "Si": -0.42}, "cells": [{"contact_face": "(010)", "contact_strains_percent": [-1.5, -1.8], "area_angstrom2": 64.4, "formula": "Al16Hf20In16P38Si30", "electron_barrier_eV": 1.15, "hole_barrier_eV": 1.08, "interface_energy_J_per_m2": -0.37, "k_mesh": [4, 4, 1], "largest_force_eV_per_angstrom": 0.045, "relaxation_settled": true, "thickest_mixed_layer_angstrom": 0.0, "contact_atoms": 50, "contact_atoms_over_3.6_angstrom_from_the_semiconductors": 20, "structure_from_the_learned_potential": {"lattice_angstrom": [[8.024, 0.0, 0.0], [0.0, 8.024, 0.0], [3.181, -2.433, 37.424]], "species": ["Si", "Si", "Si", "Si", "Si", "Si", "Si", "Si", "Si", "Si", "Hf", "Hf", "Hf", "Hf", "Hf", "P", "P", "P", "P", "P", "In", "In", "In", "In", "P", "P", "P", "P", "Al", "Al", "Al", "Al", "P", "P", "P", "P", "In", "In", "In", "In", "P", "P", "P", "P", "Al", "Al", "Al", "Al", "P", "P", "P", "P", "In", "In", "In", "In", "P", "P", "P", "P", "Al", "Al", "Al", "Al", "P", "P", "P", "P", "In", "In", "In", "In", "P", "P", "P", "P", "Al", "Al", "Al", "Al", "P", "P", "P", "P", "P", "Hf", "Hf", "Hf", "Hf", "Hf", "Si", "Si", "Si", "Si", "Si", "Si", "Si", "Si", "Si", "Si", "Hf", "Hf", "Hf", "Hf", "Hf", "Si", "Si", "Si", "Si", "Si", "Si", "Si", "Si", "Si", "Si", "Hf", "Hf", "Hf", "Hf", "Hf"], "cartesian_positions_angstrom": [[6.045, 8.034, -15.034], [2.033, 4.024, -15.02], [0.435, 7.243, -15.021], [5.248, 5.622, -15.02], [3.632, 0.805, -15.019], [6.841, 2.427, -15.018], [4.438, 3.222, -15.011], [7.652, 4.823, -15.013], [2.842, 6.432, -15.01], [1.224, 1.614, -15.009], [6.865, 6.444, -12.904], [5.228, 1.597, -12.898], [3.641, 4.83, -12.882], [0.429, 3.21, -12.881], [2.035, 8.031, -12.825], [1.254, 5.599, -12.008], [2.813, 2.441, -12.006], [7.575, 0.814, -12.005], [4.522, 7.222, -11.994], [6.046, 4.022, -11.798], [6.187, 2.03, -9.926], [5.851, 5.998, -9.917], [2.136, 1.453, -9.747], [1.886, 6.595, -9.741], [7.879, 6.097, -8.298], [4.162, 1.941, -8.294], [0.104, 2.088, -8.3], [3.913, 5.949, -8.293], [0.006, 4.082, -7.009], [4.011, 3.953, -7.006], [4.059, 7.976, -6.988], [7.985, 0.064, -6.99], [6.022, 0.0, -5.659], [6.022, 4.012, -5.703], [2.01, -0.0, -5.722], [2.008, 4.012, -5.704], [6.018, 6.018, -4.14], [6.018, 2.006, -4.14], [2.006, 6.018, -4.14], [2.006, 2.006, -4.14], [0.0, 6.018, -2.588], [0.0, 2.006, -2.588], [4.012, 6.018, -2.588], [4.012, 2.006, -2.588], [0.0, 0.0, -1.294], [8.024, 4.012, -1.294], [4.012, 8.024, -1.294], [4.012, 4.012, -1.294], [6.018, 0.0, 0.0], [6.018, 4.012, 0.0], [2.006, 0.0, 0.0], [2.006, 4.012, 0.0], [6.018, 6.018, 1.552], [6.018, 2.006, 1.552], [2.006, 6.018, 1.552], [2.006, 2.006, 1.552], [0.0, 6.018, 3.104], [0.0, 2.006, 3.104], [4.012, 6.018, 3.104], [4.012, 2.006, 3.104], [0.0, 0.0, 4.398], [8.024, 4.012, 4.398], [4.012, 8.024, 4.398], [4.012, 4.012, 4.398], [6.018, -0.006, 5.691], [6.018, 4.004, 5.721], [2.006, -0.006, 5.724], [2.006, 4.006, 5.643], [1.871, 5.956, 7.238], [2.136, 2.055, 7.237], [5.838, 6.028, 7.275], [6.192, 1.982, 7.28], [7.866, 6.325, 8.773], [4.162, 1.675, 8.774], [3.824, 5.675, 8.855], [0.188, 2.326, 8.858], [0.646, 0.256, 10.01], [3.369, 7.738, 10.011], [4.124, 3.578, 10.147], [7.91, 4.422, 10.149], [6.015, 3.996, 11.693], [1.184, 5.483, 11.958], [2.828, 2.508, 11.959], [7.6, 0.747, 12.045], [4.432, 7.242, 12.049], [2.003, 8.008, 12.832], [6.822, 6.396, 12.901], [5.209, 1.596, 12.902], [3.585, 4.833, 12.941], [0.424, 3.155, 12.942], [7.613, 4.789, 15.027], [4.42, 3.204, 15.028], [0.397, 7.193, 15.032], [3.608, 0.798, 15.032], [6.814, 2.389, 15.037], [2.792, 6.412, 15.036], [1.216, 1.581, 15.036], [5.215, 5.602, 15.038], [6.016, 8.008, 15.035], [2.003, 3.995, 15.061], [6.017, 3.994, 17.168], [1.199, 5.601, 17.167], [7.624, 0.78, 17.157], [4.409, 7.208, 17.157], [2.812, 2.388, 17.167], [6.816, 6.404, 17.941], [2.005, 8.007, 17.948], [0.401, 3.189, 17.94], [5.217, 1.586, 17.942], [3.609, 4.8, 17.939], [5.212, 5.605, 19.501], [0.396, 7.208, 19.505], [6.82, 2.391, 19.503], [3.612, 0.791, 19.504], [2.006, 3.999, 19.501], [6.014, 8.009, 20.288], [1.203, 1.591, 20.28], [7.618, 4.799, 20.281], [4.414, 3.198, 20.287], [2.808, 6.408, 20.283]]}, "structure_relaxed_in_r2scan": {"lattice_angstrom": [[8.024, 0.0, 0.0], [0.0, 8.024, 0.0], [3.182, -2.429, 37.488]], "species": ["Si", "Si", "Si", "Si", "Si", "Si", "Si", "Si", "Si", "Si", "Hf", "Hf", "Hf", "Hf", "Hf", "P", "P", "P", "P", "P", "In", "In", "In", "In", "P", "P", "P", "P", "Al", "Al", "Al", "Al", "P", "P", "P", "P", "In", "In", "In", "In", "P", "P", "P", "P", "Al", "Al", "Al", "Al", "P", "P", "P", "P", "In", "In", "In", "In", "P", "P", "P", "P", "Al", "Al", "Al", "Al", "P", "P", "P", "P", "In", "In", "In", "In", "P", "P", "P", "P", "Al", "Al", "Al", "Al", "P", "P", "P", "P", "P", "Hf", "Hf", "Hf", "Hf", "Hf", "Si", "Si", "Si", "Si", "Si", "Si", "Si", "Si", "Si", "Si", "Hf", "Hf", "Hf", "Hf", "Hf", "Si", "Si", "Si", "Si", "Si", "Si", "Si", "Si", "Si", "Si", "Hf", "Hf", "Hf", "Hf", "Hf"], "cartesian_positions_angstrom": [[6.043, 8.031, -15.031], [2.031, 4.019, -15.024], [0.44, 7.236, -15.011], [5.25, 5.616, -15.021], [3.625, 0.801, -15.01], [6.837, 2.423, -15.02], [4.436, 3.218, -15.019], [7.651, 4.82, -15.02], [2.839, 6.426, -15.011], [1.225, 1.612, -15.011], [6.866, 6.448, -12.91], [5.223, 1.591, -12.907], [3.64, 4.818, -12.886], [0.424, 3.219, -12.886], [2.032, 8.03, -12.819], [1.27, 5.602, -12.012], [2.792, 2.434, -12.009], [7.551, 0.83, -11.979], [4.54, 7.205, -11.972], [6.041, 4.019, -11.783], [6.213, 2.038, -9.912], [5.826, 5.982, -9.906], [2.144, 1.453, -9.756], [1.882, 6.578, -9.752], [7.867, 6.1, -8.31], [4.176, 1.927, -8.305], [0.12, 2.081, -8.296], [3.899, 5.943, -8.289], [0.006, 4.082, -7.012], [4.01, 3.942, -7.007], [4.058, 7.968, -6.988], [7.983, 0.059, -6.991], [6.021, 0.001, -5.656], [6.021, 4.013, -5.701], [2.007, 0.001, -5.721], [2.006, 4.012, -5.698], [6.018, 6.018, -4.14], [6.018, 2.006, -4.14], [2.006, 6.018, -4.14], [2.006, 2.006, -4.14], [0.0, 6.018, -2.588], [0.0, 2.006, -2.588], [4.012, 6.018, -2.588], [4.012, 2.006, -2.588], [0.0, 0.0, -1.294], [8.024, 4.012, -1.294], [4.012, 8.024, -1.294], [4.012, 4.012, -1.294], [6.018, 0.0, 0.0], [6.018, 4.012, 0.0], [2.006, 0.0, 0.0], [2.006, 4.012, 0.0], [6.018, 6.018, 1.552], [6.018, 2.006, 1.552], [2.006, 6.018, 1.552], [2.006, 2.006, 1.552], [0.0, 6.018, 3.104], [0.0, 2.006, 3.104], [4.012, 6.018, 3.104], [4.012, 2.006, 3.104], [0.0, 0.0, 4.398], [8.024, 4.012, 4.398], [4.012, 8.024, 4.398], [4.012, 4.012, 4.398], [6.018, -0.004, 5.696], [6.018, 4.008, 5.73], [2.006, -0.005, 5.733], [2.006, 4.008, 5.645], [1.881, 5.951, 7.231], [2.13, 2.062, 7.231], [5.841, 6.032, 7.271], [6.192, 1.982, 7.272], [7.879, 6.316, 8.755], [4.155, 1.69, 8.755], [3.832, 5.679, 8.849], [0.18, 2.328, 8.85], [0.62, 0.256, 9.997], [3.392, 7.748, 9.998], [4.112, 3.578, 10.133], [7.92, 4.427, 10.133], [6.016, 3.999, 11.658], [1.158, 5.478, 11.965], [2.851, 2.519, 11.966], [7.612, 0.734, 12.039], [4.419, 7.262, 12.04], [2.003, 8.01, 12.842], [6.803, 6.406, 12.902], [5.229, 1.589, 12.901], [3.57, 4.843, 12.948], [0.438, 3.152, 12.947], [7.609, 4.787, 15.026], [4.422, 3.207, 15.026], [0.395, 7.2, 15.033], [3.613, 0.796, 15.032], [6.817, 2.391, 15.04], [2.791, 6.42, 15.035], [1.216, 1.575, 15.035], [5.216, 5.604, 15.041], [6.015, 8.009, 15.037], [2.004, 3.997, 15.059], [6.017, 3.997, 17.175], [1.198, 5.608, 17.171], [7.622, 0.784, 17.17], [4.407, 7.211, 17.168], [2.809, 2.386, 17.168], [6.816, 6.406, 17.983], [2.005, 8.009, 17.993], [0.4, 3.194, 17.98], [5.216, 1.589, 17.987], [3.607, 4.8, 17.977], [5.211, 5.602, 19.518], [0.397, 7.206, 19.529], [6.821, 2.391, 19.526], [3.611, 0.789, 19.53], [2.005, 3.997, 19.522], [6.013, 8.007, 20.332], [1.202, 1.591, 20.325], [7.616, 4.8, 20.332], [4.415, 3.197, 20.329], [2.81, 6.402, 20.334]]}}], "notes_on_the_results": {"notes": ["in cell 1 the two interfaces together are rich in the semiconductor's anions, as the search could choose among a face's endings and add atoms; a real contact with fewer to draw on could have another barrier", "a negative interface energy may mean that the two crystals gain by reacting, or may come from where a free chemical potential was put in its range. The barrier is that of the arrangements found, and another search could give a different one", "the search could add or remove atoms at the chemical potentials given, as if from a reservoir, and the interface energy includes what that gained; had the two crystals been their only source, with pure elements left over or the alloy's proportions shifted, the same cells would give 0.43 J/m², or less if those elements reacted in turn", "along (001) this ordered alloy is a stack of pure planes, and the search tried only three of each face's four endings, so which parent compound's layer meets the contact, and a surplus of up to a plane, may come from that limit or from only a slight preference"]}, "run_times": ["structure search with the learned potential PET-MAD (120 atoms): 993 s on 16 vCPUs (AMD EPYC).", "r²SCAN relaxation in our DFT code (120 atoms): 69 s on 16 vCPUs (AMD EPYC).", "r²SCAN single point in our DFT code (120 atoms): 454 s on 16 vCPUs (AMD EPYC)."]}